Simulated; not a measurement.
{"formula": "Ga2O3", "space_group": "C2/m", "property": "point defect", "of": {"defect": "Br on O's site", "site": ["O", "4i", 0.1642, 0, 0.6092]}, "method": {"name": "DD-RSH-CAM supercell at one k-point, with the atoms relaxed from where r²SCAN left them after a search in PBEsol, and corrected for its size, with r²SCAN's changes of energy in a larger supercell of 160 atoms", "program": "VASP 6.6.1, with our DFT code for the band gap and the permittivities, and pydefect 0.10.1 for the correction", "known_error": "This sort of defect wasn't checked systematically, but donors' levels deeper than 0.1 eV were 0.4 eV from measured ones on average, and anion vacancies' 0.2 eV; those tests had no larger supercell and no relaxation in the hybrid. This method failed a later check on impurities of many sorts, though it would have passed without the cases in Ge. It missed 6 of 24 measured levels, and we allowed at most a fifth. With each missed one put at a band edge, it was off by 19% of the gap on average, and a guess of mid-gap by 28%. That leaves out 82 more, which it hadn't settled or hadn't been run for. Of the 17 in hosts other than Ge it missed 3, and was off by 14%, against that guess's 25%."}, "notes": ["Only the nearest neighbours are listed, so longer bonds may be left out. An element's sites are numbered in the order in which the structure lists them.", "The remaining notes are on the crystal's structure and ground state.", "The gap in r²SCAN is typically 20 to 30% too narrow, by our tests."], "caution": "Some of these results are doubtful; see the notes after them.", "values": {"host_band_gap_eV": 5.73, "stable_charges": [1, 0], "further_charges_may_be_stable": true, "transition_levels": [{"charges": "+1/0", "above_valence_band_eV": 5.7, "below_conduction_band_eV": 0.03, "kind": "shallow donor"}]}, "structure": {"cell": {"a": 12.255, "b": 3.039, "c": 5.808, "beta": 103.81}, "sites": [["Ga", "4i", 0.0905, 0, 0.2948], ["Ga", "4i", 0.3413, 0, 0.1855], ["O", "4i", 0.1642, 0, 0.6092], ["O", "4i", 0.1733, 0, 0.0635], ["O", "4i", 0.4963, 0, 0.7562]], "relaxed_in": "r²SCAN", "starting_structure": "a measured one from the Crystallography Open Database"}, "ground_state": {"method": "r²SCAN", "program": "our DFT code", "energy_above_hull_meV_per_atom": 0, "magnetic_order": "none"}, "notes_on_the_results": {"notes": ["Charges from +1 to −1 were calculated, in a supercell of 80 atoms whose images lie 9.5 Å apart. There, at one mean-value k-point, away from Γ, VASP relaxed 33 defect structures with PBEsol, and then, with r²SCAN, the best at each charge that the defect held. A relaxation stops, often at its first step in the second functional, once it is predicted to gain under 4 meV more in the first or 8 meV in the second, and that gain is counted. One that runs out of steps may have up to 50 meV left. The size correction (after Kumagai and Oba) uses a static permittivity of 10.0 to 12.4 by axis. Each of three sites of O had its own search through the charges. The numbers here are for the site O1, on which the defect costs least in r²SCAN, to within 0.05 eV, at a charge of +1.", "VASP then relaxed the perfect cell and two of the defect's structures in DD-RSH-CAM, on the same lattice. The perfect cell's atoms moved by up to 0.05 Å, which gained 0.13 eV, and the defect's structures were given the same moves beforehand. The valence-band top is the perfect cell's highest level, moved by r²SCAN's step from its k-point to the true top. The gap of 5.73 eV is DD-RSH-CAM's by our DFT code on r²SCAN's structure, plus the 0.06 eV by which relaxing widened it at the cell's k-point. DD-RSH-CAM's share of exact exchange falls from 100% at short range to 26% at long range, which is the inverse of the crystal's electronic permittivity, and is half way between at 0.3 Å.", "With r²SCAN, VASP also relaxed the states that are stable or nearly so in a larger supercell, of 160 atoms whose images lie 12.2 Å apart, and corrected them likewise. That changed their energies by +0.04 eV at +1. DD-RSH-CAM wasn't run in that cell, and its energies at those charges are given the same changes.", "As the Fermi level rises through the gap, the defect's charge goes from +1 to 0. (+1/0) is shallow: no deeper state of its electron was found, and a hydrogen-like model with a calculated band mass of 0.26 free-electron masses binds it by roughly 0.03 eV. No negative state was found to be stable in the gap.", "Counting from the valence-band top, the study from r²SCAN's energies, in HSE06's gap of 4.2 eV, has (+1/0) shallow, about 0.03 eV from the conduction-band bottom by a hydrogen-like model.", "At a charge of +1, it has 3 Ga at 2.41 to 2.47 Å and 4 O at 2.86 to 2.91 Å, where O had 3 Ga at 1.83 to 1.94 Å and 2 O at 2.85 Å, and lies 0.5 Å off the site, and one Ga atom has moved 0.7 Å away from the defect's site.", "In DD-RSH-CAM some of the charge is in a band at a charge of 0, so that state is left out.", "The defect's own relaxation in DD-RSH-CAM gained 0.04 eV at +1.", "At a charge of −1 the extra electrons spread widely from each of the search's usual starting structures that settled in PBEsol, whose conduction band lies too low. So four distorted starting structures were relaxed again at a k-point where that band lies 1.18 eV higher. None gave a settled structure with those electrons localised in the gap. A DX centre isn't ruled out.", "The levels on the other sites are only for information, and are from r²SCAN's energies in the first supercell, counted from HSE06's valence-band top. On O2 it costs 0.79 eV more in mid-gap, and has (+1/0) shallow, about 0.03 eV from the conduction-band bottom by a hydrogen-like model. On O3 it costs 1.07 eV more in mid-gap, and has (+1/0) shallow, about 0.03 eV from the conduction-band bottom by a hydrogen-like model.", "These further numbers aren't settled. A state at a charge of 0 isn't counted, since some of the charge is in a band. If it is counted, then by DD-RSH-CAM's own states, at +1 and 0, (+1/0) lies 0.27 eV inside the conduction band. The energy of so spread an electron depends on the cell. At its one k-point, the perfect crystal's lowest empty level lies 0.94 eV above the conduction-band bottom, and the electron gains up to 0.50 eV by exchange with itself.", "A shallow level's depth isn't the hybrid's own, since the model takes its mass and permittivity from the study in r²SCAN. In our tests on nine oxides of Zn, Cd or main-group metals, DD-RSH-CAM's gap was always wider than the measured one, by 0.7 eV on average. So this gap may be too wide, and levels may lie nearer one edge or both than is given.", "The functionals r²SCAN, HSE06 and DD-RSH-CAM agree that this defect can turn positive (a donor level), and that it is stable at a charge of +1 and 0. A level counts here however deep it is, and needn't dope the crystal. Further charges may be stable in each. The one level that can be compared is (+1/0): r²SCAN, HSE06 and DD-RSH-CAM make it shallow by the same hydrogen-like model, and differ by under 1% of the gap. These results aren't independent: each hybrid starts from r²SCAN's structures and spins and tries no other charge, and r²SCAN takes HSE06's band edges."]}, "run_times": {"this_property": ["Our DFT code, r²SCAN DFPT permittivity and Born charges with their ground state (10 atoms, 96 k-points, further k-points of its own for the field's response): 20 s on 4 vCPUs (AMD EPYC 9R45).", "Our DFT code, RPA@r²SCAN dielectric matrix at one q-point with its ground state (10 atoms, 6 k-points, 943 empty bands, 150 eV screening cutoff): 6 s on 16 vCPUs (AMD EPYC).", "Our DFT code, DD-RSH-CAM single point (10 atoms, 72 k-points): 25 s on 16 vCPUs (AMD EPYC).", "Our DFT code, DD-RSH-CAM's screened stand-in single point with band energies (10 atoms, 72 k-points, bands at 5 k-points): 52 s on 16 vCPUs (AMD EPYC).", "Our DFT code, r²SCAN single point (10 atoms, 96 k-points): 14 s on 4 vCPUs (Intel Xeon).", "Our DFT code, HSE06 single point with band energies (10 atoms, 72 k-points, bands at 5 k-points): 32 s on 16 vCPUs (Intel Xeon).", "Our DFT code, r²SCAN single point with band energies (10 atoms, 200 k-points, bands at 4 k-points): 5 s on 4 vCPUs (Intel Xeon).", "Our DFT code, r²SCAN DFPT Γ-point phonons, permittivity and Born charges with their ground state (10 atoms, 96 k-points, further k-points of its own for the field's response): 20 s on 16 vCPUs (Intel Xeon).", "pydefect, finite-size charge corrections, 33 runs: 2 to 3 s each on 4 vCPUs, summing to 83 s.", "Its runs, timed or not, include those on the perfect crystal, and the semilocal search for the defect's structures."]}}